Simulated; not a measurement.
{"formula": "La3Sn2O", "space_group": "Pnma", "property": "band gap", "method": {"name": "HSE06, without phonons or spin–orbit coupling, but for the values that name the coupling", "program": "dft", "known_error": "In our tests HSE06 closed several narrow gaps, of up to 0.3 eV, and an optical one of 0.75 eV. A zero can also be false where the real crystal has a lower symmetry."}, "notes": ["The calculation keeps the crystal's symmetry, so it could miss a gap that needs orbitals or charges to order, or atoms to pair."], "structure": {"cell": {"a": 9.415, "b": 4.304, "c": 18.276}, "sites": [["La", "4c", 0.0234, 0.25, 0.1083], ["La", "4c", 0.1385, 0.25, 0.5786], ["La", "4c", 0.3237, 0.25, 0.767], ["Sn", "4c", 0.2482, 0.25, 0.9546], ["Sn", "4c", 0.4172, 0.25, 0.2167], ["O", "4c", 0.3655, 0.25, 0.6351]], "relaxed_in": "r²SCAN", "starting_structure": "a calculated one from the Alexandria database"}, "values": {"band_gap_eV": 0.0, "band_gap_with_spin_orbit_eV": 0.0}, "ground_state": {"method": "r²SCAN", "program": "dft", "energy_above_hull_meV_per_atom": 74, "band_gap_eV": 0.0, "band_gap_with_spin_orbit_eV": 0.0, "magnetic_order": "none"}, "notes_on_the_results": {"notes": ["When HSE06 is made self-consistent with spin–orbit coupling, there is still no gap."]}, "run_times": {"this_property": ["HSE06 single point with band energies (24 atoms, 18 k-points, bands at 7 k-points): 9.8 min on 32 vCPUs (AMD EPYC).", "r²SCAN+SOC single point with band energies (24 atoms, 42 k-points, with a search for the band edges over many further k-points): 82 s on 16 vCPUs (AMD EPYC).", "HSE06+SOC single point with band energies (24 atoms, 18 k-points, bands at 3 k-points): 16 min on 16 vCPUs (Intel Xeon).", "Together these used 9.9 vCPU-hours."]}}